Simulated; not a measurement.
{"formula": "Hf3NbZn4", "space_group": "P4/mmm", "property": "electric field gradients and quadrupole couplings", "method": {"name": "r²SCAN", "program": "dft", "known_error": "In our tests on 74 crystals, none a known magnet or with a U, 83 quadrupole couplings lay typically 10% from the measured ones, but small ones can be far off, and in four salts with nearly degenerate d orbitals Fe's Mössbauer splittings were mostly 1.6 to 3 times too large."}, "notes": ["The gradients are for atoms at rest. Vzz is the tensor's principal value of largest size. A coupling is the size of eQVzz/h, for the isotope's tabulated quadrupole moment Q (Stone, IAEA, INDC(NDS)-0833, 2021). A site's number counts its element's sites in the structure's order.", "Spin–orbit coupling is left out, which can move the gradients at and beside Hf. In our tests it moved some heavy elements' by next to nothing, and Bi's in Bi₂Se₃ by over half.", "The gradients are those of the magnetic state, whose order, uneven filling of the orbitals or slight distortion can give a site a gradient or an asymmetry that the structure's symmetry forbids. Where it makes a site's atoms differ, the largest is given. An NQR line leaves out the hyperfine field of that order, which would split it."], "caution": "Some of these results are doubtful; see the notes after them.", "structure": {"cell": {"a": 3.336, "c": 12.397}, "sites": [["Hf", "1a", 0, 0, 0], ["Hf", "2g", 0, 0, 0.2579], ["Nb", "1b", 0, 0, 0.5], ["Zn", "2h", 0.5, 0.5, 0.1296], ["Zn", "2h", 0.5, 0.5, 0.3834]], "relaxed_in": "r²SCAN", "starting_structure": "a calculated one from the Alexandria database"}, "values": {"sites": {"Hf1": {"Vzz_1e21_V_per_m2": null}, "Hf2": {"Vzz_1e21_V_per_m2": -3.95, "asymmetry": 0.0, "isotope": "177Hf", "quadrupole_coupling_size_MHz": 321, "highest_NQR_line_MHz": 68.9}, "Nb": {"Vzz_1e21_V_per_m2": -0.88, "asymmetry": 0.0, "Vzz_axis": "along c (towards a neighbouring Hf)", "isotope": "93Nb", "quadrupole_coupling_size_MHz": 6.81, "highest_NQR_line_MHz": 1.13}, "Zn1": {"Vzz_1e21_V_per_m2": -0.1, "asymmetry": 0.0, "isotope": "67Zn", "quadrupole_coupling_size_MHz": 0.303, "highest_NQR_line_MHz": 0.091}, "Zn2": {"Vzz_1e21_V_per_m2": 0.43, "asymmetry": 0.0, "isotope": "67Zn", "quadrupole_coupling_size_MHz": 1.27, "highest_NQR_line_MHz": 0.381}}}, "ground_state": {"method": "r²SCAN", "program": "dft", "energy_above_hull_meV_per_atom": 71, "magnetic_order": "antiferromagnetic"}, "notes_on_the_results": {"notes": ["In 10²¹ V/m², Vzz comes out as −0.64 (asymmetry 0.00) at Hf1. That isn't given as a value, since it changes much with the k-points.", "At Nb, a coarser mesh of k-points changes the gradient by 6%.", "By Löwdin's projections, Nb's d orbitals hold 4.80 electrons, and dxy + dx²−y² − (dxz + dyz)/2 − dz² is −0.22, with z along the axis of Vzz. These counts move charge from anions to cations, so they compare only between sites with like neighbours, and to about 0.03 electron. A positive imbalance makes Vzz more positive, but uneven p orbitals, which aren't counted, often outweigh it.", "At Hf2, Zn1 and Zn2, a coarser mesh of k-points may change the gradient by up to a quarter, or by 0.04 × 10²¹ V/m² where it is small.", "The remaining notes are on the crystal's structure and ground state.", "Only some starts reach its moments, and DFT often gives such a metal moments that the real one lacks, so this one's may not be real."]}, "run_times": {"this_property": ["r²SCAN single point with electric field gradients, 2 runs (16 atoms, spin-polarised): 34 s (324 k-points) and 68 s (726 k-points) on 16 vCPUs.", "r²SCAN single point (16 atoms, 512 k-points, spin-polarised): 35 s on 16 vCPUs (AMD EPYC).", "Together these used 37 vCPU-minutes."]}}